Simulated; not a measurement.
{"formula": "Ir5In7", "space_group": "I4mm", "property": "electric field gradients and quadrupole couplings", "method": {"name": "r²SCAN", "program": "dft", "known_error": "These runs use's own PAW data, which differ from the ground state's."}, "notes": ["The gradients are for atoms at rest. Vzz is the tensor's principal value of largest size. A coupling is the size of eQVzz/h, for the isotope's tabulated quadrupole moment Q (Stone, IAEA, INDC(NDS)-0833, 2021). A site's number counts its element's sites in the structure's order.", "Spin–orbit coupling is left out, which can move the gradients at and beside Ir and In. In our tests it moved some heavy elements' by next to nothing, and Bi's in Bi₂Se₃ by over half."], "caution": "Some of these results are doubtful; see the notes after them.", "structure": {"cell": {"a": 8.724, "c": 6.305}, "sites": [["Ir", "2a", 0, 0, 0], ["Ir", "8d", 0.2369, 0, 0.2783], ["In", "2a", 0, 0, 0.5843], ["In", "4b", 0, 0.5, 0.0428], ["In", "8c", 0.2178, 0.2178, 0.9502]], "relaxed_in": "r²SCAN", "starting_structure": "a calculated one, made by putting other elements into a structure from the Materials Project or the Crystallography Open Database and relaxing it with the learned potential PET-OMat"}, "values": {"sites": {"Ir1": {"Vzz_1e21_V_per_m2": 10.2, "asymmetry": 0.0, "Vzz_axis": "along c (towards a neighbouring In)", "isotope": "191Ir", "quadrupole_coupling_size_MHz": 201, "highest_NQR_line_MHz": 101}, "Ir2": {"Vzz_1e21_V_per_m2": 10.4, "asymmetry": 0.15, "Vzz_axis": "at 60° to its shortest bond (to Ir)", "isotope": "191Ir", "quadrupole_coupling_size_MHz": 205, "highest_NQR_line_MHz": 103}, "In1": {"Vzz_1e21_V_per_m2": -22.6, "asymmetry": 0.0, "isotope": "115In", "quadrupole_coupling_size_MHz": 421, "highest_NQR_line_MHz": 70.2}, "In2": {"Vzz_1e21_V_per_m2": -2.67, "asymmetry": 0.53, "isotope": "115In", "quadrupole_coupling_size_MHz": 49.9, "highest_NQR_line_MHz": 8.13}, "In3": {"Vzz_1e21_V_per_m2": -21.1, "asymmetry": 0.76, "isotope": "115In", "quadrupole_coupling_size_MHz": 394, "highest_NQR_line_MHz": 62.5}}}, "ground_state": {"method": "r²SCAN", "program": "dft", "energy_above_hull_meV_per_atom": 51, "magnetic_order": "none"}, "notes_on_the_results": {"notes": ["By Löwdin's projections in the DFT code, Ir1's d orbitals hold 8.11 electrons, and dxy + dx²−y² − (dxz + dyz)/2 − dz² is +0.10, with z along the axis of Vzz; Ir2's d orbitals hold 8.20 electrons, and dxy + dx²−y² − (dxz + dyz)/2 − dz² is −0.08, with z along the axis of Vzz. These counts move charge from anions to cations, so they compare only between sites with like neighbours, and to about 0.03 electron. A positive imbalance makes Vzz more positive, but uneven p orbitals, which aren't counted, often outweigh it.", "The gradient at Ir1 and Ir2 is less sure than the known error says.", "At In1, In2 and In3, a coarser mesh of k-points may change the gradient by up to a quarter, or by 0.04 × 10²¹ V/m² where it is small."]}, "run_times": {"this_property": ["r²SCAN single point with electric field gradients (12 atoms, 768 k-points): 74 s on 4 vCPUs (Intel Xeon).", "r²SCAN single point with electric field gradients on a coarser k-mesh as a check (12 atoms, 360 k-points): 57 s on 4 vCPUs (Intel Xeon).", "r²SCAN single point (12 atoms, 360 k-points): 42 s on 4 vCPUs (AMD EPYC).", "Together these used 12 vCPU-minutes."]}}